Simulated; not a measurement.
{"formula": "GdPd2Si", "space_group": "Pnma", "property": "Mössbauer parameters", "of": {"nucleus": "155Gd"}, "method": {"name": "r²SCAN", "program": "dft", "known_error": "In our tests its isomer shifts missed 17 measured ones by 0.02 mm/s on average, of a range of 0.7."}, "notes": ["The parameters are for atoms at rest. Velocities are for the γ ray of 86.5 keV. The coupling is eQVzz, for the ground level's tabulated quadrupole moment Q of +1270 mb (Stone, IAEA, INDC(NDS)-0833, 2021).", "The isomer shift is against a source in SmPd₃, from the density at the nucleus by a straight line that is fitted to the measured shifts of 17 sites. Thirteen of those sites are in closely related silicides, and none is in an oxide. In our tests on three metals, Vzz was 0.4 to 1.6 times the measured one.", "Spin–orbit coupling is left out, which can move the gradients at and beside Gd. In our tests it moved some heavy elements' by next to nothing, and Bi's in Bi₂Se₃ by over half.", "The gradients are those of the magnetic state, whose order, uneven filling of the orbitals or slight distortion can give a site a gradient or an asymmetry that the structure's symmetry forbids.", "The remaining notes are on the crystal's structure and ground state.", "r²SCAN can choose the wrong magnetic order in a metal."], "caution": "The crystal's structure or ground state is in some doubt; see the notes after the results.", "structure": {"cell": {"a": 7.427, "b": 6.907, "c": 5.554}, "sites": [["Gd", "4c", 0.0312, 0.25, 0.1439], ["Pd", "8d", 0.1752, 0.0519, 0.5939], ["Si", "4c", 0.3766, 0.25, 0.8539]], "relaxed_in": "r²SCAN", "starting_structure": "a calculated one from the Open Quantum Materials Database"}, "values": {"sites": {"Gd": {"isomer_shift_mm_per_s": 0.34, "quadrupole_coupling_mm_per_s": 4.02, "Vzz_1e21_V_per_m2": 9.12, "asymmetry": 0.56, "Vzz_axis": "along b"}}}, "ground_state": {"method": "r²SCAN", "program": "dft", "energy_above_hull_meV_per_atom": 0, "magnetic_order": "ferromagnetic", "kind_of_order_is_decided_in_this_method": false}, "notes_on_the_results": {"notes": ["No hyperfine field is given, since in our tests at Eu and Gd its contact part was 3 to 8 times the whole measured field.", "The remaining notes are on the crystal's structure and ground state.", "The magnetic order is undecided, since the lowest states are too close to rank with confidence."]}, "run_times": {"this_property": ["r²SCAN single point with electric field gradients, 2 runs (16 atoms, spin-polarised): 1.7 min (336 k-points) and 2.8 min (672 k-points) on 16 vCPUs (AMD EPYC)."]}}